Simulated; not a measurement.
{"formula": "Mg4RhCu", "space_group": "I422", "property": "surface energy and work function", "of": {"face": "(1 1 0)", "terminations": ["Mg, with RhCu at 0.66 Å beneath it as cut", "2 Mg, with Mg at 1.57 Å beneath it as cut"]}, "method": {"name": "r²SCAN on a slab", "program": "dft", "known_error": "In our r²SCAN tests, work functions were 0.2 eV too low on average and up to 0.7 (37 faces of 16 crystals), and five elements' mean surface energies within 21% of measurement; compounds' are untested."}, "notes": ["The surface stress is rough: in our test on one face of a metal, it went from 0.8 to 1.9 N/m with the mesh and the thickness.", "The cut breaks 37.3 Mg–Mg (3.14 to 3.49 Å), 8.3 Mg–Cu (2.69 Å) and 8.3 Mg–Rh (2.69 Å) bonds per nm², for the two new faces together.", "The slab's two sides differ, so its energy and stress are their means, and any pair of numbers is in the order of the terminations.", "The slab is bare and stoichiometric. A learned potential (PET-OMat) chose its cut and starting positions, from which r²SCAN relaxed it, with its middle held. A reconstruction may have been missed, and no other thickness was tried."], "values": {"mean_surface_energy_J_per_m2": 1.18, "work_function_eV": [3.87, 3.67], "mean_tensile_surface_stress_averaged_over_directions_N_per_m": 0.3, "outer_atoms_move_out_from_slab_middle_A": [{"Mg": -0.05}, {"Mg": -0.13}]}, "structure": {"cell": {"a": 6.31, "c": 5.401}, "sites": [["Mg", "8j", 0.1757, 0.6757, 0.25], ["Rh", "2a", 0, 0, 0], ["Cu", "2b", 0, 0, 0.5]], "relaxed_in": "r²SCAN", "starting_structure": "a guess, made by putting other elements into another crystal's structure, and relaxing or resizing it with learned potentials", "slab": {"atoms": 24, "thickness_A": 17.8, "surface_cell": {"a": 5.22, "b": 5.22, "gamma": 117.6}}}, "ground_state": {"method": "r²SCAN", "program": "dft", "energy_above_hull_meV_per_atom": 0, "magnetic_order": "none"}, "notes_on_the_results": {"notes": ["Another cut of this face gives 1.18 J/m², as the mean of its two sides.", "Another cut of this face gives 1.19 J/m²."]}, "run_times": {"this_property": ["The learned potential PET-OMat, first guess at the structure, which DFT may not use (6 atoms): 20 s on 4 vCPUs (Intel Xeon).", "The learned potential PET-OMat, screening and relaxations of candidate slabs, 3 runs (at most 112 atoms): from 76 s (1 face) to 2.1 min (13 faces) on 16 vCPUs, summing to 4.7 min.", "r²SCAN relaxation in a fixed cell, 6 runs (cell with vacuum, 4 steps): from 30 s (48 atoms, 35 k-points) to 3.5 min (60 atoms, 21 k-points) on 16 vCPUs, summing to 7.4 min.", "r²SCAN single point, 9 runs: from 19 s to 2.2 min (both of those: 12 atoms, 1,050 k-points) on 16 vCPUs, summing to 12 min.", "r²SCAN single point, 3 runs (6 atoms): from 2.0 min (1,890 k-points) to 2.1 min (1,815 k-points) on 4 vCPUs (Intel Xeon), summing to 6.1 min.", "Together these used 6.8 vCPU-hours.", "These runs were for 6 cuts of its faces together."]}}